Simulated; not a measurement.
{"formula": "TaO2", "space_group": "P4_2/mnm", "property": "pair of antisites", "of": {"defect": "O and Ta on each other's sites", "charge": 0}, "method": {"name": "r²SCAN supercell, relaxed in a fixed cell", "program": "dft", "known_error": "It wasn't checked against measurement; in seven tests a larger cell changed it by up to 0.34 eV, and may change it by more where the two atoms aren't neighbours or leave their sites."}, "notes": ["The values leave out spin–orbit coupling.", "The remaining notes are on the crystal's structure and ground state.", "A real form can lie above another if it is made at high pressure or temperature. DFT can also misrank two forms, as r²SCAN puts rutile above anatase, and hcp Co above bcc."], "values": {"energy_to_exchange_two_nearby_atoms_eV": null}, "structure": {"cell": {"a": 4.964, "c": 2.852}, "sites": [["Ta", "2a", 0, 0, 0], ["O", "4f", 0.285, 0.285, 0]], "relaxed_in": "r²SCAN", "starting_structure": "a calculated one from the Materials Project"}, "ground_state": {"method": "r²SCAN", "program": "dft", "energy_above_hull_meV_per_atom": 84, "magnetic_order": "none"}, "notes_on_the_results": {"notes": ["Its energy isn't settled. The crystal itself has a lower form, into which the defect lets it relax. With both atoms back on their own sites, the supercell of 72 atoms relaxes to 11 meV per atom under the crystal, or 0.82 eV in all. There Ta has moved furthest, by 0.12 Å, and to within 0.1 Å the space group is C2/m. In a supercell of 72 atoms that repeats every 9.9 Å, the calculation gave 4.38 eV for the exchange of O–Ta (3.82 Å). The swap is set against the supercell relaxed without it, which lies 0.82 eV under the undistorted crystal. A lone swap's energy in this crystal may be very different, so nothing here counts as a value. A learned potential (PET-OMat) finds the crystal itself ready to distort, as DFT does, so DFT started from the undistorted crystal. Other minima weren't looked for, and one may be lower.", "The remaining notes are on the crystal's structure and ground state.", "Another structure of this formula, in space group I4_1/a, lies 45 meV per atom below the crystal."]}, "run_times": {"this_property": ["The learned potential PET-OMat, relaxations of a supercell with an antisite pair, 2 runs (72 atoms, 2 defect positions): 36 to 38 s each on 16 vCPUs (AMD EPYC).", "r²SCAN relaxation in a fixed cell, 6 runs (72 atoms, 16 k-points): from 85 s (10 steps) to 5.0 min (45 steps) on 16 vCPUs (AMD EPYC), summing to 16 min.", "r²SCAN single point, 10 runs (72 atoms): from 48 s (16 k-points, spin-polarised) to 5.2 min (200 k-points) on 16 vCPUs, summing to 17 min.", "r²SCAN single point, 2 runs (6 atoms): 4 s (192 k-points) and 10 s (2,400 k-points) on 4 vCPUs (AMD EPYC).", "Together these used 9.4 vCPU-hours.", "Its runs, timed or not, include those on the perfect crystal."]}}